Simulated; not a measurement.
{"formula": "Rb3Sb2Br9", "space_group": "P-3m1", "property": "surface energy and band edges", "of": {"face": "(1 0 -1 0)", "terminations": ["RbBr, with 2 Br at 1.11 Å beneath it as cut", "2 Br, with RbSbBr at 1.12 Å, 2 Br at 2.24 Å and RbSbBr at 3.36 Å beneath it as cut"]}, "method": {"name": "r²SCAN+rVV10 on a slab, with HSE06 for the band edges that are marked so", "program": "dft", "known_error": "In our tests on ten faces, ionisation energies were on average 0.4 eV off in HSE06 and 0.8 in r²SCAN, and up to 1.1 and 1.7 too low (MgO), and seven faces' affinities 0.3 and 0.4 eV off on average, and up to 0.9 and 1.2; the surface energy is untested."}, "notes": ["The cut breaks 13.5 Rb–Br (3.87 to 3.96 Å) and 1.3 Sb–Br (2.90 Å) bonds per nm², for the two new faces together.", "The slab's two sides differ, so its energy and stress are their means, and any pair of numbers is in the order of the terminations.", "The slab is bare and stoichiometric. A learned potential (PET-OMat) chose its cut and starting positions, from which r²SCAN+rVV10 relaxed it, with its middle held. A reconstruction may have been missed.", "The remaining notes are on the crystal's structure and ground state.", "A real form can lie above another if it is made at high pressure or temperature. DFT can also misrank two forms, as r²SCAN puts rutile above anatase, and hcp Co above bcc.", "The gap of a halide in r²SCAN+rVV10 is typically 25 to 35% too narrow, by our tests.", "With spin–orbit coupling a gap in r²SCAN+rVV10 is usually too narrow, so it needn't be nearer the real one than the gap without."], "caution": "Some of these results are doubtful; see the notes after them.", "values": {"mean_surface_energy_J_per_m2": null, "ionisation_energy_eV": [5.39, 5.49], "electron_affinity_eV": [3.42, 3.53], "ionisation_energy_hse06_eV": [5.61, 5.69], "electron_affinity_hse06_eV": [3.29, 3.37], "mean_tensile_surface_stress_averaged_over_directions_N_per_m": 0.1, "outer_atoms_move_out_from_slab_middle_A": [{"Rb": -0.53, "Br": -0.02}, {"Br": -0.32}]}, "structure": {"cell": {"a": 7.736, "c": 9.597}, "sites": [["Rb", "1a", 0, 0, 0], ["Rb", "2d", "1/3", "2/3", 0.3329], ["Sb", "2d", "1/3", "2/3", 0.8072], ["Br", "3e", 0.5, 0, 0], ["Br", "6i", 0.1658, 0.8342, 0.6582]], "relaxed_in": "r²SCAN+rVV10", "starting_structure": "a calculated one from the Materials Project", "slab": {"atoms": 42, "thickness_A": 20.1, "surface_cell": {"a": 7.74, "b": 9.6, "gamma": 90.0}}}, "ground_state": {"method": "r²SCAN+rVV10", "program": "dft", "energy_above_hull_meV_per_atom": 14, "magnetic_order": "none"}, "notes_on_the_results": {"notes": ["Relaxed in a learned potential, the crystal would itself distort in this face's cell. That may have lowered the surface energy by up to 0.02 J/m², so it isn't given as a value. The slab's free planes may have distorted too, so its other values are less sure.", "The values leave out spin–orbit coupling, which takes the crystal's gap from 1.97 to 1.86 eV, and can move both band edges.", "Another cut of this face, which the learned potential puts about as low or lower, wasn't calculated to the end or failed a check.", "The remaining notes are on the crystal's structure and ground state.", "The crystal lies 14 meV per atom above another structure of this formula, one from the Materials Project in space group P2_1/c."]}, "run_times": {"this_property": ["The learned potential PET-OMat, first guess at the structure, which DFT may not use (14 atoms): 9 s on 4 vCPUs (AMD EPYC).", "The learned potential PET-OMat, screening and relaxations of candidate slabs, 4 runs (at most 128 atoms): from 2.1 min (1 face) to 8.4 min (13 faces) on 16 vCPUs (Intel Xeon), summing to 16 min.", "r²SCAN+rVV10 single point, 12 runs: from 12 s (28 atoms, 9 k-points, cell with vacuum) to 92 s (70 atoms, 6 k-points, cell with vacuum) on 16 vCPUs, summing to 7.3 min.", "r²SCAN+rVV10 single point, 5 runs: from 23 s (14 atoms, 45 k-points) to 60 s (28 atoms, 4 k-points, cell with vacuum) on 4 vCPUs (Intel Xeon), summing to 3.2 min.", "r²SCAN+rVV10 relaxation in a fixed cell, 8 runs (cell with vacuum): from 26 s (42 atoms, 9 k-points, 6 steps) to 2.2 min (84 atoms, 3 k-points, 7 steps) on 16 vCPUs, summing to 9.5 min.", "r²SCAN+rVV10 single point with band energies, 4 runs (cell with vacuum): from 76 s (42 atoms, 9 k-points, bands at 15 k-points) to 4.1 min (84 atoms, 6 k-points, bands at 10 k-points) on 16 vCPUs (Intel Xeon), summing to 9.5 min.", "r²SCAN+rVV10 single point with band energies (14 atoms, 18 k-points, bands at 1 k-point): 18 s on 4 vCPUs (Intel Xeon).", "HSE06 single point with band energies (14 atoms, 18 k-points, bands at 1 k-point): 9 s on 16 vCPUs (AMD EPYC).", "HSE06 single point, 4 runs (cell with vacuum): from 39 s (28 atoms, 2 k-points) to 2.6 min (56 atoms, 2 k-points) on 16 vCPUs (Intel Xeon), summing to 6.5 min.", "Together these used 13 vCPU-hours.", "These runs were for 4 cuts of its faces together."]}}